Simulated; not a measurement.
{"formula": "CsHI", "space_group": "Immm", "property": "refractive index and optical absorption", "method": {"name": "r²SCAN+rVV10 by independent particles, moved to HSE06's gap, without excitons, local fields, phonons or spin–orbit coupling", "program": "dft", "known_error": "In our tests on 54 crystals with direct gaps over 1.2 eV, it missed the refractive index measured below the gap by 3% on average, while Abbe numbers were about a quarter too high, and absorption near the edge was often only half the measured."}, "notes": ["If p, d or f levels of I form a band edge, spin–orbit coupling mixes them, which can shrink the spread between polarisations.", "The onsets rest on HSE06's gap, which is too narrow in such halides, and leave out excitons, which lower a real edge and so take back part of that error. In our tests on five, that gap lay from 1.5 eV under the measured edge of absorption to 0.3 above it.", "The remaining notes are on the crystal's structure and ground state.", "The gap in r²SCAN+rVV10 is typically 20 to 30% too narrow, by our tests.", "With spin–orbit coupling a gap in r²SCAN+rVV10 is usually too narrow, so it needn't be nearer the real one than the gap without."], "caution": "Some of these results are doubtful; see the notes after them.", "structure": {"cell": {"a": 5.229, "b": 5.495, "c": 17.496}, "sites": [["Cs", "4i", 0, 0, 0.3591], ["H", "4g", 0, 0.4317, 0], ["I", "4i", 0, 0, 0.143]], "relaxed_in": "r²SCAN+rVV10", "starting_structure": "a calculated one from the Alexandria database"}, "values": {"refractive_index_at_long_wavelengths": 1.66, "electronic_permittivity": 2.75, "refractive_index_at_589_nm": 1.69, "refractive_index_at_589_nm_by_polarisation": {"along a": 1.69, "along b": 1.71, "along c": 1.68}, "birefringence_at_long_wavelengths": 0.031, "birefringence_at_589_nm": 0.032, "abbe_number": 27, "onset_of_direct_absorption_at_1_per_μm_eV": 5.14, "onset_above_band_gap_eV": 0.05, "onset_of_direct_absorption_at_10_per_μm_eV": 5.41, "direct_absorption_at_589_nm_per_μm": 0, "efficiency_of_an_ideal_solar_cell_0.5_μm_thick_by_direct_absorption_percent": 0.0}, "ground_state": {"method": "r²SCAN+rVV10", "program": "dft", "energy_above_hull_meV_per_atom": 76, "magnetic_order": "none"}, "notes_on_the_results": {"notes": ["Every transition is moved up by 0.57 eV, which makes the least direct gap 5.14 eV, as in HSE06. The band gap in HSE06 is 5.10 eV, and without phonons nothing is absorbed between the two.", "The transition across r²SCAN+rVV10's least direct gap, at Γ, is allowed: its Kane energy 2|p|²/m is 2.51 eV, as a mean over polarisations (7.5 along a, 0.00 along b and 0.02 along c). That is summed over the 2 transitions within about 0.03 eV of the lowest. Another strong transition lies only 0.05 eV higher, and isn't counted.", "Some polarisation reaches 1 per μm at 5.14 eV, and at 5.23 eV all of them do, a spread of 0.09 eV. By axis, it is first reached at 5.14 eV along a, 5.23 eV along b and 5.16 eV along c.", "Up to 12 eV, the mean ε₂, smoothed by 0.1 eV, has peaks of 3.3 at 6.9 eV and 4.0 at 8.2 eV.", "Spin–orbit coupling, which is left out, narrows the least direct gap by 0.32 eV, and may move the onsets by as much.", "The remaining notes are on the crystal's structure and ground state.", "The crystal's strongest bonds, judged by their lengths, formed layers before its relaxation, and now form a three-dimensional network."]}, "run_times": {"this_property": ["HSE06 single point with band energies (6 atoms, 32 k-points, bands at 3 k-points): 11 s on 16 vCPUs (Intel Xeon).", "r²SCAN+rVV10 single point with independent-particle optics (6 atoms, 64 k-points, 70 bands, k·p interpolation between the k-points): 74 s on 4 vCPUs (Intel Xeon).", "r²SCAN+rVV10 single point with independent-particle optics (6 atoms, 64 k-points, 1 k-point for the optics, 23 empty bands): 38 s on 4 vCPUs (Intel Xeon).", "Together these used 10 vCPU-minutes."]}}